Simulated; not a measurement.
{"formula": "RhPd5", "space_group": "Cmmm", "property": "Bader charges", "method": {"name": "r²SCAN, with Bader's analysis of the density", "program": "our DFT code", "known_error": "In our tests on over 100 crystals, our DFT code's and VASP's mean charges of an element differed by 0.01 e in the median, and by about 0.3 e at most, in perchlorates, where our DFT code's match a calculation with all the electrons."}, "notes": ["A Bader charge is not an oxidation state: in a salt it's usually smaller, and in an alloy it also counts how the atoms share the space.", "Our own script averages the atoms' charges, and gives any maximum of the density on a bond between two like atoms of a non-metal or metalloid to those atoms.", "Electrons between the atoms, as in an electride, count as an atom's unless the density has a maximum there.", "The remaining notes are on the crystal's structure and ground state.", "r²SCAN can give a metal moments that are too large, or that the real one lacks, and can choose the wrong order."], "caution": "The crystal's structure or ground state is in some doubt; see the notes after the results.", "values": {"mean_charges_e": {"Rh": 0.14, "Pd": -0.03}, "mean_basin_volumes_Å3": {"Rh": 14.8, "Pd": 14.9}}, "structure": {"cell": {"a": 3.893, "b": 11.741, "c": 3.9}, "sites": [["Rh", "2a", 0, 0, 0], ["Pd", "2c", 0.5, 0, 0.5], ["Pd", "4i", 0, 0.3357, 0], ["Pd", "4j", 0, 0.1657, 0.5]], "relaxed_in": "r²SCAN", "starting_structure": "a calculated one from the Alexandria database"}, "ground_state": {"method": "r²SCAN", "program": "our DFT code", "energy_above_hull_meV_per_atom": 41, "magnetic_order": "ferromagnetic"}, "notes_on_the_results": {"notes": ["The remaining notes are on the crystal's structure and ground state.", "Another structure of this formula, one from Alexandria in space group P4/mmm, lies 17 meV per atom below the crystal.", "The ground state leaves out spin–orbit coupling, which is strong on Rh, and can change or remove the moments, and with them the order and any gap."]}, "run_times": {"this_property": ["Our DFT code, r²SCAN single point with Bader charges (6 atoms, 972 k-points, spin-polarised): 2.5 min on 4 vCPUs (Intel Xeon)."]}}